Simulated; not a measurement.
{"formula": "LuNbO4", "space_group": "I4_1/a", "property": "point defect", "of": {"defect": "Ti on Nb's site"}, "method": {"name": "HSE06 supercell at one k-point, with the atoms held where r²SCAN left them after a search in PBEsol, and corrected for its size", "program": "VASP 6.6.1, with our DFT code for the band gap and the permittivities, and pydefect 0.10.1 for the correction"}, "notes": ["Charges from +3 to −1 were calculated, in a supercell of 60 atoms whose images lie 9.8 Å apart. There, at one mean-value k-point, away from Γ, VASP relaxed 15 defect structures with PBEsol, and then, with r²SCAN, the best at each charge that the defect held. A relaxation stops, often at its first step in the second functional, once it is predicted to gain under 4 meV more in the first or 8 meV in the second, and that gain is counted. One that runs out of steps may have up to 50 meV left. The size correction (after Kumagai and Oba) uses a static permittivity of 15 to 23 by axis.", "VASP then ran HSE06 on four of the defect's structures and on the perfect cell, with the atoms held. Those are the states that were stable in r²SCAN or might become so, with any other spin that lay lowest in PBEsol but that neither of the two could hold, and the hybrid hasn't tested any other charge. The valence-band top is the perfect cell's highest level, moved by r²SCAN's step from its k-point to the true top, and the gap of 5.4 eV is HSE06's by our DFT code.", "Where Ti has a partly filled d or f shell, its levels are less sure, since its structures and spins come from semilocal functionals, and a hybrid too can misplace such a shell.", "This Ti has no valence electron left to give once the defect's charge is −1, so at +1 the further holes are on the host's atoms. Only the nearest neighbours are listed, so longer bonds may be left out.", "In such a compound of Nb, HSE06's gap may be too wide as well as too narrow, and the levels' depths err with it.", "The remaining notes are on the crystal's structure and ground state.", "In a wide-gap oxide of Ti, V, Nb, Ta, Mo or W, the gap in r²SCAN is typically 0 to 15% below the measured edge of absorption, by our tests."], "caution": "Some of these results are doubtful; see the notes after them.", "structure": {"origin_choice": 2, "cell": {"a": 5.134, "c": 10.816}, "sites": [["Lu", "4a", 0, 0.25, 0.125], ["Nb", "4b", 0, 0.25, 0.625], ["O", "16f", 0.1828, 0.0024, 0.2845]], "relaxed_in": "r²SCAN", "starting_structure": "a guess, made by putting other elements into another crystal's structure, and relaxing or resizing it with learned potentials"}, "values": {"host_band_gap_eV": 5.35, "stable_charges": [1, -1], "transition_levels": [{"charges": "+1/-1", "above_valence_band_eV": 1.16, "below_conduction_band_eV": 4.19}]}, "ground_state": {"method": "r²SCAN", "program": "our DFT code", "energy_above_hull_meV_per_atom": 0, "magnetic_order": "none"}, "notes_on_the_results": {"notes": ["As the Fermi level rises through the gap, the defect's charge goes from +1 to −1. (+1/−1) lies 1.16 eV above the valence-band top and 4.19 eV below the conduction-band bottom. It takes more than one electron at once (negative U), and there the charge 0 lies 0.33 eV higher.", "Counting from the valence-band top, the study from r²SCAN's energies, in the same gap, has (+1/−1) at 1.04 eV.", "At a charge of −1, it has 4 O at 1.86 Å, where Nb had 4 O at 1.88 Å. At a charge of +1, it has 5 O at 1.82 to 2.12 Å, where Nb had 4 O at 1.88 Å, and lies 0.5 Å off the site, and one O atom has moved 1.1 Å off its site, and two O have formed a bond of 1.51 Å.", "At a charge of +1, HSE06 leaves a force of 1.4 eV/Å, net of any in the perfect cell, on an atom, so that state might gain up to some tenths of an eV by relaxing.", "Another form of this crystal is 2 meV per atom lower, so this one may be unstable to a distortion that this supercell can't hold."], "on_the_method": {"known_error": "Only two deep acceptors' levels were checked, which were 0.06 and 0.13 eV deeper than measured."}}, "run_times": {"this_property": ["Our DFT code, r²SCAN single point (12 atoms, 75 k-points): 7 s on 4 vCPUs (AMD EPYC).", "Our DFT code, HSE06 single point with band energies (12 atoms, 32 k-points, bands at 2 k-points): 26 s on 16 vCPUs (AMD EPYC).", "Our DFT code, r²SCAN single point with band energies (12 atoms, 128 k-points, bands at 4 k-points): 8 s on 4 vCPUs (AMD EPYC).", "Our DFT code, r²SCAN DFPT Γ-point phonons, permittivity and Born charges with their ground state (12 atoms, 75 k-points, further k-points of its own for the field's response): 24 s on 16 vCPUs (AMD EPYC).", "pydefect, finite-size charge corrections, 23 runs: 2 to 4 s each on 4 vCPUs (AMD EPYC), summing to 66 s.", "Its runs, timed or not, include those on the perfect crystal, and the semilocal search for the defect's structures."]}}